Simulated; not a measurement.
{"formula": "PrAuSb2", "space_group": "P4/nmm", "property": "surface energy and work function", "of": {"face": "(1 0 0)", "termination": "PrAuSb2, with PrAuSb2 at 2.20 Å beneath it as cut"}, "method": {"name": "r²SCAN+rVV10 on a slab", "program": "our DFT code", "known_error": "In our r²SCAN tests, work functions were 0.2 eV too low on average and up to 0.7 (37 faces of 16 crystals), and five elements' mean surface energies within 21% of measurement; compounds' are untested."}, "notes": ["The surface stress is rough: in our test on one face of a metal, it went from 0.8 to 1.9 N/m with the mesh and the thickness.", "The slab is bare and stoichiometric. A learned potential (PET-OMat) chose its cut and starting positions, from which r²SCAN+rVV10 relaxed it. A reconstruction may have been missed, and no other thickness was tried.", "The values leave out spin–orbit coupling.", "The remaining notes are on the crystal's structure and ground state.", "Pr is calculated as trivalent, with its 4f electrons held in the core, so their moment and levels are left out. Its PAW file is pslibrary's, regenerated with an added f projector that was set by agreement with VASP.", "The ground state's values with spin–orbit coupling are our DFT code's without it, plus the changes that VASP finds in r²SCAN, since our DFT code can't add it with our PAW files that hold 4f electrons in the core."], "values": {"surface_energy_J_per_m2": 1.02, "work_function_eV": 3.99, "tensile_surface_stress_averaged_over_directions_N_per_m": 0.4, "outer_atoms_move_out_from_slab_middle_A": {"Pr": -0.24, "Au": -0.29, "Sb": {"least": -0.03, "greatest": 0.48}}}, "structure": {"origin_choice": 2, "cell": {"a": 4.403, "c": 10.494}, "sites": [["Pr", "2c", 0.25, 0.25, 0.2564], ["Au", "2a", 0.75, 0.25, 0], ["Sb", "2b", 0.75, 0.25, 0.5], ["Sb", "2c", 0.25, 0.25, 0.8286]], "relaxed_in": "r²SCAN+rVV10", "starting_structure": "a calculated one from the Materials Project", "slab": {"atoms": 24, "thickness_A": 13.2, "surface_cell": {"a": 4.4, "b": 10.49, "gamma": 90.0}}}, "ground_state": {"method": "r²SCAN+rVV10", "program": "our DFT code", "energy_above_hull_meV_per_atom": 31, "magnetic_order_without_4f_moments": "none"}, "notes_on_the_results": {"notes": ["The cut breaks 13.0 Pr–Sb (3.24 to 3.37 Å), 4.3 Au–Au (3.11 Å), 4.3 Au–Sb (2.84 Å), 4.3 Pr–Au (3.48 Å) and 4.3 Sb–Sb (3.11 Å) bonds per nm², for the two new faces together."]}, "run_times": {"this_property": ["The learned potential PET-OMat, first guess at the structure, which DFT may not use (8 atoms): 9 s on 4 vCPUs (AMD EPYC).", "The learned potential PET-OMat, screening and relaxations of candidate slabs, 3 runs (at most 112 atoms): from 22 s (1 face) to 3.6 min (12 faces) on 16 vCPUs (AMD EPYC), summing to 4.7 min.", "Our DFT code, r²SCAN+rVV10 relaxation in a fixed cell, 4 runs (cell with vacuum): from 23 s (16 atoms, 81 k-points, 5 steps) to 98 s (32 atoms, 18 k-points, 10 steps) on 16 vCPUs (AMD EPYC), summing to 4.1 min.", "Our DFT code, r²SCAN+rVV10 single point, 8 runs: from 9 s (8 atoms, 1,183 k-points) to 67 s (32 atoms, 91 k-points, cell with vacuum) on 16 vCPUs (AMD EPYC), summing to 4.4 min.", "Together these used 3.5 vCPU-hours.", "These runs were for 4 cuts of its faces together."]}}